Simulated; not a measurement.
{"formula": "GaIrS", "space_group": "Pmn2_1", "property": "surface energy and band edges", "of": {"face": "(0 0 1)", "terminations": ["S, with Ir at 0.73 Å beneath it as cut", "Ga, with Ir at 0.88 Å beneath it as cut"]}, "method": {"name": "r²SCAN on a slab", "program": "dft"}, "notes": ["The cut breaks 6.3 Ga–Ir (2.45 Å) and 6.3 Ir–S (2.47 Å) bonds per nm², for the two new faces together.", "The slab's two sides differ, so its energy and stress are their means, and any pair of numbers is in the order of the terminations.", "The slab is bare and stoichiometric. A learned potential (PET-OMat) chose its cut.", "The values leave out spin–orbit coupling.", "The remaining notes are on the crystal's structure and ground state.", "With spin–orbit coupling a gap in r²SCAN is usually too narrow, so it needn't be nearer the real one than the gap without."], "caution": "Some of these results are doubtful; see the notes after them.", "values": {"mean_surface_energy_J_per_m2": null, "ionisation_energy_eV": null, "electron_affinity_eV": null}, "structure": {"cell": {"a": 2.924, "b": 5.437, "c": 6.151}, "sites": [["Ga", "2a", 0, 0.0778, 0], ["Ir", "2a", 0, 0.2789, 0.3561], ["S", "2a", 0, 0.4225, 0.7376]], "relaxed_in": "r²SCAN", "starting_structure": "a calculated one from the Alexandria database", "slab": {"atoms": 24, "thickness_A": 24.6, "surface_cell": {"a": 2.92, "b": 5.44, "gamma": 90.0}}}, "ground_state": {"method": "r²SCAN", "program": "dft", "energy_above_hull_meV_per_atom": 64, "magnetic_order": "none"}, "notes_on_the_results": {"notes": ["As cut, the slab has an electric field inside, from a polar cut or from charge that passes between its sides, and it wasn't relaxed. Another termination of this face needn't have one. Such a field tilts a slab's levels, and makes its energy depend on its thickness. So its figures are unreliable, and none is given as a value.", "The remaining notes are on the crystal's structure and ground state.", "At its size, the gap in r²SCAN is typically 20 to 40% too narrow, by our tests, and can be under half the real one."], "on_the_method": {"known_error": "None applies, since it gives no value."}}, "run_times": {"this_property": ["The learned potential PET-OMat, first guess at the structure, which DFT may not use (6 atoms): 6 s on 4 vCPUs (AMD EPYC).", "The learned potential PET-OMat, screening and relaxations of candidate slabs, 4 runs (at most 128 atoms): from 26 s (1 face) to 2.8 min (14 faces) on 16 vCPUs, summing to 5.0 min.", "r²SCAN relaxation in a fixed cell, 13 runs (cell with vacuum): from 23 s (24 atoms, 32 k-points, 6 steps) to 4.6 min (72 atoms, 35 k-points, 6 steps) on 16 vCPUs (Intel Xeon), summing to 22 min.", "r²SCAN single point, 21 runs: from 12 s (6 atoms, 2,090 k-points) to 9.8 min (72 atoms, 70 k-points, cell with vacuum) on 16 vCPUs, summing to 38 min.", "r²SCAN single point, 10 runs: from 10 s (6 atoms, 350 k-points) to 55 s (24 atoms, 50 k-points, cell with vacuum) on 4 vCPUs (Intel Xeon), summing to 4.3 min.", "r²SCAN single point with band energies, 2 runs (cell with vacuum): 36 s (42 atoms, 25 k-points, bands at 16 k-points) and 37 s (24 atoms, 50 k-points, bands at 34 k-points) on 16 vCPUs (Intel Xeon).", "r²SCAN single point with band energies, 2 runs (6 atoms, bands at 1 k-point): 5 s (225 k-points) and 6 s (250 k-points) on 4 vCPUs (Intel Xeon).", "HSE06 single point with band energies (6 atoms, 225 k-points, bands at 8 k-points): 25 s on 16 vCPUs (Intel Xeon).", "HSE06 single point (6 atoms, 225 k-points): 46 s on 16 vCPUs (AMD EPYC).", "HSE06 single point, 5 runs (cell with vacuum): from 39 s (18 atoms, 18 k-points) to 7.0 min (48 atoms, 12 k-points) on 16 vCPUs (Intel Xeon), summing to 15 min.", "Together these used 22 vCPU-hours.", "These runs were for 6 cuts of its faces together."]}}